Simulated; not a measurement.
{"formula": "RhSbSe", "space_group": "Pca2_1", "property": "elastic stiffness", "method": {"name": "r²SCAN, from the stresses under strains of about 1% with the atoms relaxed, at 0 K", "program": "dft", "known_error": "In our tests of r²SCAN on semiconductors and insulators without moments, the bulk modulus was typically 6% from the measured one (167 crystals), and the shear modulus 4%, mostly too high (57)."}, "notes": ["The constants are the independent ones, in Voigt's notation, with x along a and y in the plane of a and b.", "The first three moduli are a polycrystal's, as Hill's means of Reuss's and Voigt's bounds, and they give the sound speeds and the Debye temperature. The hydrostatic bulk modulus is a single crystal's, in the limit of zero pressure. The minimum conductivity is Cahill's estimate of what vibrations alone would carry in the same solid fully disordered, at high temperature, and isn't the crystal's.", "An elastically stable crystal can still have unstable vibrations.", "The values leave out spin–orbit coupling."], "caution": "The crystal's structure or ground state is in some doubt; see the notes after the results.", "values": {"bulk_modulus_GPa": 123, "shear_modulus_GPa": 75.0, "young_modulus_GPa": 187, "poisson_ratio": 0.25, "elastically_stable": true, "elastic_constants_GPa": {"C11": 250, "C12": 58.0, "C13": 59.3, "C22": 253, "C23": 56.8, "C33": 252, "C44": 63.3, "C55": 62.3, "C66": 64.2}, "density_g_per_cm3": 8.36, "hydrostatic_bulk_modulus_GPa": 123, "bulk_modulus_bounds_GPa": [123, 123], "shear_modulus_bounds_GPa": [73.4, 76.7], "universal_anisotropy_index": 0.22, "bulk_over_shear_modulus": 1.63, "young_moduli_along_x_y_z_GPa": [228, 232, 230], "linear_compressibilities_along_x_y_z_per_TPa": [2.72, 2.72, 2.72], "longitudinal_sound_speed_km_per_s": 5.16, "transverse_sound_speed_km_per_s": 3.0, "mean_sound_speed_km_per_s": 3.32, "debye_temperature_K": 364, "minimum_lattice_thermal_conductivity_W_per_m_K": 0.84}, "measured": ["Measured on RhSbSe (pyrite-type derivative): density 8.56 g/cm³ (298 K, ordered, X-ray density).", "Measured on RhSbSe (pyrite type, P213): density 8.56 g/cm³ (298 K, ordered, X-ray density)."], "structure": {"cell": {"a": 6.228, "b": 6.228, "c": 6.218}, "sites": [["Rh", "4a", 0.0011, 0.2449, 0], ["Sb", "4a", 0.1207, 0.6283, 0.1209], ["Se", "4a", 0.1228, 0.1275, 0.3783]], "relaxed_in": "r²SCAN", "starting_structure": "a calculated one from the Alexandria database"}, "ground_state": {"method": "r²SCAN", "program": "dft", "energy_above_hull_meV_per_atom": 0, "magnetic_order": "none"}, "notes_on_the_results": {"notes": ["The remaining notes are on the crystal's structure and ground state.", "Without spin–orbit coupling, a narrow gap in r²SCAN of a compound of Sb, Te, Hg or Tl can be too wide as well as too narrow."]}, "run_times": {"this_property": ["r²SCAN relaxation in a fixed cell for the elastic constants, 6 runs (12 atoms, 250 k-points, 4 steps): 39 to 48 s each on 16 vCPUs (AMD EPYC), summing to 4.4 min."]}}